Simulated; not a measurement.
{"formula": "MgNi3B2", "space_group": "P6_422", "property": "plasma frequency and Fermi velocity", "method": {"name": "r²SCAN", "program": "The DFT code and BoltzTraP2 26.3.1", "known_error": "In our tests on 28 metals, its plasma frequencies missed the measured ones by 13% in the median and were mostly too high, most of all in the magnets Fe and FeSn, at 1.7 and 2.6 times the measured."}, "notes": ["BoltzTraP2 interpolated the bands from 120 irreducible k-points. The sums over the Fermi surface are at 300 K, without spin–orbit coupling. The plasma frequency is Drude's, unscreened. All electrons are taken to have one mean free path λ, which isn't calculated. Correlations that make electrons heavier are left out."], "structure": {"cell": {"a": 4.843, "c": 8.693}, "sites": [["Mg", "3a", 0, 0, 0], ["Ni", "3d", 0.5, 0, 0.5], ["Ni", "6f", 0.5, 0, 0.2076], ["B", "6i", 0.3868, 0.7736, 0]], "relaxed_in": "r²SCAN", "starting_structure": "a calculated one from the Materials Project"}, "values": {"plasma_frequency_eV": 1.81, "rms_fermi_velocity_1e5_m_per_s": 2.64, "resistivity_times_mean_free_path_1e-16_ohm_m2": 41.6, "lowest_plasma_frequency_eV": 1.53, "highest_plasma_frequency_eV": 2.27, "resistivity_times_mean_free_path_along_best_axis_1e-16_ohm_m2": 27.0, "resistivity_times_mean_free_path_along_worst_axis_1e-16_ohm_m2": 57.0}, "ground_state": {"method": "r²SCAN", "program": "dft", "energy_above_hull_meV_per_atom": 0, "magnetic_order": "none"}, "notes_on_the_results": {"notes": ["The plasma frequency is 1.53 eV in the ab plane and 2.27 along c, with a root mean square of 1.81.", "The resistivity times λ is 57.0 × 10⁻¹⁶ Ω m² in the ab plane and 27.0 along c, with a harmonic mean of 41.6."]}, "run_times": {"this_property": ["r²SCAN single point with band energies, 3 runs (18 atoms, 320 k-points): from 9 s (bands at 56 k-points) to 31 s (bands at 320 k-points) on 16 vCPUs (AMD EPYC), summing to 52 s.", "BoltzTraP2, band interpolation and Boltzmann transport, 2 runs (18 atoms, 4 bands): 2 s (56 irreducible k-points) and 2 s (120 irreducible k-points) on 4 vCPUs (AMD EPYC).", "Together these used 14 vCPU-minutes."]}}